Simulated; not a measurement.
{"formula": "SrCu3Ru4O12", "space_group": "Im-3", "property": "surface energy and work function", "of": {"face": "(1 0 0)", "terminations": ["SrCu3O4, with 2 O at 1.30 Å beneath it as cut", "2 O, with 2 O at 0.10 Å and 4 Ru at 0.56 Å beneath it as cut"]}, "method": {"name": "r²SCAN on a slab", "program": "dft", "known_error": "In our r²SCAN tests on four faces of Fe and Ni, work functions were 0.25 to 1.0 eV too low, and Fe's mean surface energy matched measurement; other magnets' are untested."}, "notes": ["Those differ slightly, which adds to the error of any difference between the runs, and can by itself fail a check.", "The slab was started in the crystal's magnetic order, and no other was tried at the face.", "The surface stress is rough: in our test on one face of a metal, it went from 0.8 to 1.9 N/m with the mesh and the thickness.", "The moments are sizes, for each element's outermost atoms, however deep those lie. Each is within a sphere whose radius is about 0.4 of its atom's shortest bond, so a change in that bond at the face changes the value by that alone.", "The cut breaks 7.2 Cu–O (1.92 Å), 7.2 Ru–O (2.00 Å) and 7.2 Sr–O (2.66 Å) bonds per nm², for the two new faces together.", "The slab's two sides differ, so its energy and stress are their means, and any pair of numbers is in the order of the terminations.", "The slab is bare and stoichiometric. A learned potential (PET-OMat) chose its cut and starting positions, from which r²SCAN relaxed it, with its middle held. A reconstruction may have been missed, and no other thickness was tried.", "The remaining notes are on the crystal's structure and ground state.", "Without a U, r²SCAN can turn an insulating oxide or halide with moments into a metal.", "r²SCAN can give a metal moments that are too large, or that the real one lacks, and can choose the wrong order."], "caution": "The crystal's structure or ground state is in some doubt; see the notes after the results.", "values": {"mean_surface_energy_J_per_m2": 1.41, "work_function_eV": [3.54, 4.87], "mean_tensile_surface_stress_averaged_over_directions_N_per_m": 0.3, "outer_atoms_move_out_from_slab_middle_A": [{"Sr": 0.24, "Cu": {"least": -0.67, "greatest": -0.01}, "O": -0.03}, {"O": 0.02}], "moment_within_spheres_of_topmost_atoms_μB": [{"Cu": {"least": 0.15, "greatest": 0.53}, "Ru": 0.97}, {"Cu": 0.38, "Ru": 0.78}], "their_moment_within_spheres_in_the_crystal_μB": [{"Cu": 0.41, "Ru": 0.94}, {"Cu": 0.41, "Ru": 0.94}]}, "structure": {"cell": {"a": 7.443}, "sites": [["Sr", "2a", 0, 0, 0], ["Cu", "6b", 0, 0.5, 0.5], ["Ru", "8c", 0.25, 0.25, 0.25], ["O", "24g", 0, 0.1751, 0.3113]], "relaxed_in": "r²SCAN", "starting_structure": "a calculated one from the Materials Project", "slab": {"atoms": 60, "thickness_A": 11.2, "surface_cell": {"a": 7.44, "b": 7.44, "gamma": 90.0}}}, "ground_state": {"method": "r²SCAN", "program": "dft", "energy_above_hull_meV_per_atom": 0, "magnetic_order": "ferrimagnetic"}, "notes_on_the_results": {"notes": ["Relaxing forms new Cu–O bonds of 1.98 Å in place of severed ones.", "The remaining notes are on the crystal's structure and ground state.", "The ground state leaves out spin–orbit coupling, which is strong on Ru, and can change or remove the moments, and with them the order and any gap."]}, "run_times": {"this_property": ["The learned potential PET-OMat, first guess at the structure, which DFT may not use (20 atoms): 11 s on 4 vCPUs (AMD EPYC).", "The learned potential PET-OMat, screening and relaxations of candidate slabs, 4 runs: from 75 s (at most 96 atoms, 1 face) to 3.4 min (at most 137 atoms, 5 faces) on 16 vCPUs, summing to 7.8 min.", "r²SCAN relaxation in a fixed cell (60 atoms, 25 k-points, spin-polarised, cell with vacuum, 7 steps): 8.4 min on 16 vCPUs (AMD EPYC).", "r²SCAN single point (60 atoms, 64 k-points, spin-polarised, cell with vacuum): 45 s on one H100 GPU.", "r²SCAN single point (20 atoms, 1,152 k-points, spin-polarised): 2.2 min on 16 vCPUs (AMD EPYC).", "r²SCAN single point, 2 runs (20 atoms, spin-polarised): 8 s (1,053 k-points) and 12 s (1,188 k-points) on one H100 GPU.", "r²SCAN relaxation in a fixed cell, 3 runs (spin-polarised, cell with vacuum): from 2.0 min (40 atoms, 36 k-points, 5 steps) to 13 min (80 atoms, 24 k-points, 9 steps) on 16 vCPUs (AMD EPYC), summing to 19 min.", "r²SCAN single point, 3 runs (spin-polarised, cell with vacuum): from 2.9 min (40 atoms, 81 k-points) to 10 min (80 atoms, 54 k-points) on 16 vCPUs (AMD EPYC), summing to 19 min.", "Together these used 15 vCPU-hours and 64 s of an H100.", "These runs were for 4 cuts of its faces together."]}}